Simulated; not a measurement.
{"formula": "LaRhTl", "space_group": "P-62m", "property": "orbital make-up of the electronic states", "method": {"name": "r²SCAN, with Löwdin's projections of the states", "program": "our DFT code", "known_error": "In our tests on 61 crystals, our DFT code and VASP agreed within 0.05 eV on a centre and 1 point on a share nine times in ten, but another choice of orbitals often changes a share by 10 to 60% of itself, and typically moves a centre by 0.1 eV, or by 0.3 for an early metal's d and 0.7 for a metal's p."}, "notes": ["Our DFT code projects the states on free atoms' orbitals, made orthogonal by Löwdin's method, and our own script averages over energy, so counts and shares are approximate.", "A shell's centre is the mean energy of the middle 80% of its filled states, over all its element's atoms, and its marks are the means around their 10% and 90% points. Its count includes its share of the bonds, so a formally empty shell has one too.", "Energies are from the Fermi level, and states are counted down to −12 eV, or −17 for La 5d, Tl 6s and Tl 6p. A shell may have gaps between its marks, so its centre is a mean and needn't be a level. Weight in a distant band can pull a mark far out, and the centre too.", "Densities of states are of both spins, and are converged to about 5%, except beside narrow peaks and in dips. Those at the Fermi level are averaged over about 0.1 eV, so beside a steep edge they take in its tail.", "The rest of the states lies in shells that aren't named, such as most elements' outer s, or in no orbital, as between the atoms. Most metals' empty p shells aren't projected on, so their neighbours' counts and shares take in part of that weight.", "The d shell of La is wide enough to take in part of the neighbours' states, so its weight in the filled states and at the Fermi level can be too high.", "The f shell of La is empty in the free atom, so its count is mixed in from other states, and its weight in the filled states and at the Fermi level depends much on the projection.", "These states are calculated without spin–orbit coupling, which would split Tl 6p."], "values": {"filled_shells": {"La 5d": {"electrons_per_atom": 2.1, "centre_eV": -2.27, "lower_mark_eV": -6.1, "upper_mark_eV": -0.4}, "La 4f": {"electrons_per_atom": 0.2, "centre_eV": -1.54, "lower_mark_eV": -3.5, "upper_mark_eV": -0.2}, "Rh 4d": {"electrons_per_atom": 8.4, "centre_eV": -2.0, "lower_mark_eV": -2.9, "upper_mark_eV": -1.1}, "Tl 6s": {"electrons_per_atom": 1.3, "centre_eV": -6.92, "lower_mark_eV": -8.2, "upper_mark_eV": -3.8}, "Tl 6p": {"electrons_per_atom": 1.8, "centre_eV": -2.18, "lower_mark_eV": -5.0, "upper_mark_eV": -0.3}}, "states_at_the_fermi_level_per_eV_per_atom": 0.76, "mean_states_per_eV_per_atom_in_ranges_from_the_fermi_level": {"−1.5 to 0 eV": 0.69, "−0.3 to 0 eV": 0.68, "0 to 0.3 eV": 0.72, "0 to 1.5 eV": 0.53}, "shares_at_the_fermi_level_percent": {"La 5d": 32, "Tl 6p": 31, "Rh 4d": 22, "La 4f": 5, "Tl 6s": 2, "the rest": 9}, "states_at_the_fermi_level_per_eV_per_atom_of_its_element": {"La 5d": 0.73, "La 4f": 0.11, "Rh 4d": 0.49, "Tl 6s": 0.036, "Tl 6p": 0.71}}, "structure": {"cell": {"a": 7.769, "c": 4.082}, "sites": [["La", "3f", 0.4088, 0, 0], ["Rh", "1a", 0, 0, 0], ["Rh", "2d", "1/3", "2/3", 0.5], ["Tl", "3g", 0.7471, 0, 0.5]], "relaxed_in": "r²SCAN", "starting_structure": "a calculated one from the Alexandria database"}, "ground_state": {"method": "r²SCAN", "program": "our DFT code", "energy_above_hull_meV_per_atom": 0, "magnetic_order": "none"}, "notes_on_the_results": {"notes": ["Within 1.5 eV of the Fermi level the density of states, per eV and atom and averaged over about 0.1 eV, is highest (1.17) at −1.20 eV. Within 1.5 eV of the Fermi level it is lowest (0.28) at +1.25 eV."]}, "run_times": {"this_property": ["Our DFT code, r²SCAN single point with density of states (9 atoms, 324 k-points, 1,600-point k-mesh for the density of states): 23 s on 16 vCPUs (Intel Xeon)."]}}